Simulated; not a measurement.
{"formula": "InVO4", "space_group": "Cmcm", "property": "point defect", "of": {"defect": "Mg on In's site"}, "method": {"name": "DD-RSH-CAM supercell at one k-point, with the atoms held where r²SCAN left them after a search in PBEsol, and corrected for its size", "program": "VASP 6.6.1, with our DFT code for the band gap and the permittivities, and pydefect 0.10.1 for the correction", "known_error": "Four deep acceptors' levels were 0.4 to 1.2 eV deeper than measured."}, "notes": ["Charges from +3 to −1 were calculated, in a supercell of 72 atoms whose images lie 9.6 Å apart. There, at one mean-value k-point, away from Γ, VASP relaxed 13 defect structures with PBEsol, and then, with r²SCAN, the best at each charge that the defect held. A relaxation stops, often at its first step in the second functional, once it is predicted to gain under 4 meV more in the first or 8 meV in the second, and that gain is counted. One that runs out of steps may have up to 50 meV left. The size correction (after Kumagai and Oba) uses a static permittivity of 7.9 to 10.8 by axis.", "VASP then ran DD-RSH-CAM on four of the defect's structures and on the perfect cell, with the atoms held. Those are the states that were stable in r²SCAN or might become so, and the hybrid hasn't tested any other charge. The valence-band top is the perfect cell's highest level, moved by r²SCAN's step from its k-point to the true top, and the gap of 6.4 eV is DD-RSH-CAM's by our DFT code. DD-RSH-CAM's share of exact exchange falls from 100% at short range to 26% at long range, which is the inverse of the crystal's electronic permittivity, and is half way between at 0.4 Å. Where a band edge is made of d levels whose shell isn't full, DD-RSH-CAM's gap can be far too wide: by 1 to 3 eV in the monoxides from MnO to NiO (Liu et al., 2020, J. Phys.: Condens. Matter 32, 015502). In our tests it is 0.7 eV too wide in TiO₂, whose shell is empty, and in LiCoO₂, whose cobalt has no moment, it is 6.5 eV where HSE06 gives 4.2.", "This Mg has no valence electron left to give once the defect's charge is −1, so at +1 the further holes are on the host's atoms, some of which may have formed a new bond. Only the nearest neighbours are listed, so longer bonds may be left out.", "The remaining notes are on the crystal's structure and ground state.", "In our tests on thirteen oxides of pentavalent V, the gap in r²SCAN was from 13% narrower than the measured one to 30% wider, and more often wider."], "caution": "Some of these results are doubtful; see the notes after them.", "values": {"host_band_gap_eV": 6.38, "stable_charges": [1, 0, -1], "transition_levels": [{"charges": "+1/0", "above_valence_band_eV": 1.33, "below_conduction_band_eV": 5.05}, {"charges": "0/-1", "above_valence_band_eV": 1.86, "below_conduction_band_eV": 4.51}]}, "structure": {"cell": {"a": 5.745, "b": 8.523, "c": 6.645}, "sites": [["In", "4a", 0, 0, 0], ["V", "4c", 0, 0.3599, 0.25], ["O", "8f", 0, 0.248, 0.0458], ["O", "8g", 0.2431, 0.9752, 0.25]], "relaxed_in": "r²SCAN", "starting_structure": "a measured one from the Crystallography Open Database"}, "ground_state": {"method": "r²SCAN", "program": "our DFT code", "energy_above_hull_meV_per_atom": 0, "magnetic_order": "none"}, "notes_on_the_results": {"notes": ["As the Fermi level rises through the gap, the defect's charge goes from +1 to 0, then −1. (+1/0) lies 1.33 eV above the valence-band top and 5.05 eV below the conduction-band bottom. (0/−1) lies 1.86 eV above the valence-band top and 4.51 eV below the conduction-band bottom.", "Counting from the valence-band top, the study from r²SCAN's energies, in HSE06's gap of 4.7 eV, has (+1/0) unsettled at 0.22 eV; (0/−1) at 0.91 eV. That puts (0/−1) 3.80 eV below HSE06's conduction-band bottom. That study's energy at a charge of 0 isn't plain r²SCAN's, whose self-interaction tends to spread a carrier. The trapped hole's energy is taken from its orbital, as calculated in the same structure without that carrier.", "At a charge of −1, it has 6 O at 2.06 to 2.13 Å, where In had 6 O at 2.14 to 2.18 Å. At a charge of 0, with one unpaired electron and 60% of the atoms' spin on one O, it has 6 O at 2.04 to 2.23 Å, where In had 6 O at 2.14 to 2.18 Å. At a charge of +1, it has 5 O at 1.95 to 2.19 Å, where In had 6 O at 2.14 to 2.18 Å (of which 1 O is now 2.38 Å away), and lies 0.3 Å off the site, and one O atom has moved 1.3 Å off its site.", "At a charge of 0, DD-RSH-CAM leaves a force of 2.3 eV/Å, net of any in the perfect cell, on an atom, so that state might gain up to some tenths of an eV by relaxing. With self-interaction taken out, the study in r²SCAN traps a hole 0.91 eV from the valence-band top, at a charge of 0. Methods can differ by half an eV or more on such a carrier, even on one structure.", "In the study in r²SCAN, the last hole at a charge of +1 is bound hardly more deeply, if at all, than one that traps itself in the perfect crystal, which gains 0.33 eV with its self-interaction avoided. So it may belong or pass to the host, and that charge may not be stable."]}, "run_times": {"this_property": ["Our DFT code, r²SCAN DFPT permittivity and Born charges with their ground state (12 atoms, 60 k-points, further k-points of its own for the field's response): 8 s on 16 vCPUs (AMD EPYC).", "Our DFT code, RPA@r²SCAN dielectric matrix at one q-point with its ground state (12 atoms, 4 k-points, 679 empty bands, 150 eV screening cutoff): 9 s on 16 vCPUs (AMD EPYC).", "Our DFT code, DD-RSH-CAM single point (12 atoms, 45 k-points): 27 s on 16 vCPUs (AMD EPYC).", "Our DFT code, DD-RSH-CAM's screened stand-in single point with band energies (12 atoms, 45 k-points, bands at 1 k-point): 42 s on 16 vCPUs (AMD EPYC).", "Our DFT code, r²SCAN single point (12 atoms, 60 k-points): 9 s on 4 vCPUs (Intel Xeon Platinum 8375C).", "Our DFT code, HSE06 single point with band energies (12 atoms, 45 k-points, bands at 1 k-point): 47 s on 16 vCPUs (Intel Xeon).", "Our DFT code, r²SCAN single point with band energies (12 atoms, 180 k-points, bands at 4 k-points): 18 s on 4 vCPUs (Intel Xeon).", "Our DFT code, r²SCAN DFPT Γ-point phonons, permittivity and Born charges with their ground state (12 atoms, 60 k-points, further k-points of its own for the field's response): 28 s on 16 vCPUs (AMD EPYC).", "pydefect, finite-size charge corrections, 20 runs: 2 to 4 s each on 4 vCPUs (AMD EPYC), summing to 57 s.", "Its runs, timed or not, include those on the perfect crystal, and the semilocal search for the defect's structures."]}}